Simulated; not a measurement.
{"formula": "Ba2Mg6CuZn", "space_group": "Fm-3m", "property": "relaxed structure and formation energy", "method": {"name": "r²SCAN", "program": "dft", "known_error": "On alloys and other crystals with few anions or none in our tests, it missed measured formation enthalpies by 0.05 eV per atom and volumes by 1.5% on average. Its competing phases and elements may have used any of our builds. Put on one zero, their energies agreed within 0.13 meV per atom in nine of ten, but about one magnetic run in fifty ended in another state."}, "notes": ["A learned potential took the relaxation's first steps, and DFT finished it. No distortion of lower symmetry was looked for, except any that an order of spins or orbitals brings, so the crystal may be unstable against one.", "The hull is built from a list of measured and predicted phases of these elements, in the same method. Most of those were relaxed by a learned potential and then loosely by DFT, which in a few left the potential's cell as it was.", "In our tests the cohesive energies of 22 transition metals missed by 0.4 eV per atom on average, and a compound carries its elements' errors in proportion.", "The states at the Fermi level are averaged over about 0.1 eV.", "The formation energy is relative to bcc Ba, hcp Mg, fcc Cu and hcp Zn.", "Our list of phases has no other structure of this formula, so none was compared.", "r²SCAN can give a metal moments that are too large, or that the real one lacks, and can choose the wrong order."], "values": {"formation_energy_eV_per_atom": -0.035, "energy_above_hull_meV_per_atom": 92, "cohesive_energy_eV_per_atom": 2.01, "band_gap_eV": 0.0, "states_at_fermi_level_per_eV_per_atom": 0.32, "unenhanced_sommerfeld_coefficient_mJ_per_K2_per_mol_of_atoms": 0.75, "density_g_per_cm3": 3.28, "volume_Å3_per_atom": 27.82, "magnetic_order": "ferromagnetic", "kind_of_order_is_decided_in_this_method": true, "net_moment_μB_per_formula_unit": 1.96, "dimensions_of_bonding": 3, "is_polar": false, "nearest_neighbours_Å": {"Mg–Cu": 2.53, "Mg–Zn": 2.65, "Ba–Mg": 3.66}, "neighbours": {"Ba": "12 Mg at 3.66 Å [cuboctahedron]", "Mg": "1 Cu at 2.53 Å, 1 Zn at 2.65 Å (Cu–Mg–Zn 180°), 4 Mg at 3.57 Å and 4 Ba at 3.66 Å", "Cu": "6 Mg at 2.53 Å [octahedron]", "Zn": "6 Mg at 2.65 Å [octahedron]"}, "lowest_mixture_of_other_formulas": [{"formula": "BaMg2", "space_group": "P6_3/mmc", "share_of_atoms": 0.436, "formation_energy_eV_per_atom": -0.097, "structure_is_from": "the Materials Project"}, {"formula": "MgCuZn", "space_group": "Imma", "share_of_atoms": 0.3, "formation_energy_eV_per_atom": -0.208, "structure_is_from": "the Materials Project"}, {"formula": "Ba6Mg23", "space_group": "Fm-3m", "share_of_atoms": 0.264, "formation_energy_eV_per_atom": -0.084, "structure_is_from": "the Materials Project"}], "energy_above_that_mixture_meV_per_atom": 92}, "structure": {"cell": {"a": 10.363}, "sites": [["Ba", "8c", 0.25, 0.25, 0.25], ["Mg", "24e", 0.2439, 0, 0], ["Cu", "4a", 0, 0, 0], ["Zn", "4b", 0.5, 0.5, 0.5]], "relaxed_in": "r²SCAN", "before_relaxation": {"source": "a calculated one from the Alexandria database", "space_group": "Fm-3m", "cell": {"a": 10.401}, "sites": [["Ba", "8c", 0.25, 0.25, 0.25], ["Mg", "24e", 0.2441, 0, 0], ["Cu", "4a", 0, 0, 0], ["Zn", "4b", 0.5, 0.5, 0.5]]}}, "run_times": {"relaxation_and_ground_state": ["The learned potential PET-MAD, first guess at the structure, which DFT may not use (10 atoms): 11 s on 4 vCPUs (Intel Xeon).", "r²SCAN single point, 7 runs (10 atoms): from 6 s (5×5×5 k-mesh, light settings) to 32 s (7×7×7 k-mesh, spin-polarised) on 4 vCPUs (Intel Xeon), summing to 2.4 min.", "r²SCAN single point, 5 runs (spin-polarised): from 12 s (20 atoms, 64 k-points, light settings) to 1.8 min (40 atoms, 100 k-points) on 16 vCPUs (AMD EPYC), summing to 3.0 min.", "r²SCAN relaxation (10 atoms, 5×5×5 k-mesh, spin-polarised, 4 steps): 15 s on 16 vCPUs (Intel Xeon).", "r²SCAN single point with band energies (10 atoms, 7×7×7 k-mesh, bands at 47 k-points, spin-polarised): 9 s on 16 vCPUs (AMD EPYC).", "Together these used 64 vCPU-minutes."]}}